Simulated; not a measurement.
{"formula": "Hf4GaGe", "space_group": "I422", "property": "electron–phonon coupling and superconductivity", "method": {"name": "Harmonic phonons and their coupling to the electrons by linear response in r²SCAN, without spin–orbit coupling, and then the isotropic Eliashberg equations, with an assumed μ* of 0.13, the conventional value (arXiv:cond-mat/9604124), which we take at the phonons' root mean square energy", "program": "dft", "known_error": "In our tests on 39 superconductors it gave 0.3 to 5.5 times the measured transition temperature, and typically 1.3 times, on 20 its λ was typically 1.5 times the value inferred from experiment, and a few metals that hardly superconduct, or don't, got transitions of up to 12 K."}, "notes": ["The mesh of phonons stands for a supercell 16 Å wide. The electrons' smearing of 0.4 eV, with which the phonons were calculated, can hide a weak charge-density wave. For the sums over the Fermi surface, the phonons and their coupling were interpolated onto a much denser mesh.", "A transition temperature of zero means that none was found down to 0.1 K."], "caution": "Some of these results are doubtful; see the notes after them.", "structure": {"cell": {"a": 6.647, "c": 5.266}, "sites": [["Hf", "8j", 0.1544, 0.6544, 0.25], ["Ga", "2a", 0, 0, 0], ["Ge", "2b", 0, 0, 0.5]], "relaxed_in": "r²SCAN", "starting_structure": "a calculated one from the Open Quantum Materials Database"}, "values": {"electron_phonon_coupling_lambda": 0.34, "lambda_by_the_element_that_moves": {"Hf": 0.27, "Ga": 0.03, "Ge": 0.03}, "three_lowest_branches_share_of_lambda_percent": 20, "most_strongly_coupled_share_of_the_zone_that_gives_half_of_lambda_percent": 34, "superconducting_temperature_K": 0.0, "superconducting_temperature_at_other_mu_star_K": {"0.10": 0.21, "0.16": 0}, "superconducting_temperature_anisotropic_K": 0.0, "sommerfeld_coefficient_with_phonon_enhancement_mJ_per_K2_per_mol_of_formula_units": 12, "states_of_both_spins_at_fermi_level_per_eV_per_atom": 0.61, "plasma_energy_eV": 3.6, "root_mean_square_fermi_speed_1e6_m_per_s": 0.4, "coupling_weighted_logarithmic_mean_phonon_energy_meV": 14, "coupling_weighted_root_mean_square_phonon_energy_meV": 16, "lambda_times_mean_square_phonon_energy_meV2": 85, "phonon_energy_below_which_half_of_lambda_lies_meV": 13, "highest_phonon_energy_meV": 30}, "ground_state": {"method": "r²SCAN", "program": "dft", "energy_above_hull_meV_per_atom": 0, "magnetic_order": "none"}, "notes_on_the_results": {"notes": ["With an eighth of the points on the mesh for the Fermi surface, λ comes out within 1%. The full mesh's density of states is within 3% of the converged one. The phonons' own mesh wasn't refined. The phonons were calculated directly at none of the wavevectors that would double the primitive cell, so an instability there could be missed."]}, "run_times": {"this_property": ["r²SCAN single point, 2 runs (6 atoms): 8 s (96 k-points) and 20 s (768 k-points) on 4 vCPUs (Intel Xeon).", "r²SCAN relaxation (6 atoms, 7×7×7 k-mesh, 3 steps): 10 s on 4 vCPUs (AMD EPYC 9R45).", "r²SCAN DFPT electron–phonon coupling with its ground state, Boltzmann resistivity and Eliashberg equations (6 atoms, 6×6×6 k-mesh, 3×3×3 q-mesh, 16×16×16 fine k- and q-mesh): 8.7 min on 60 vCPUs (Intel Xeon).", "Together these used 8.7 vCPU-hours."]}}